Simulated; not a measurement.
{"formula": "CaMg30MnO32", "space_group": "P4/mmm", "property": "band gap and magnetic moments under pressure", "method": {"name": "r²SCAN+U (U = 1.7 eV on Mn), from cells of slightly less and more volume with the shape and atoms relaxed, at 0 K", "program": "dft", "known_error": "In our tests of r²SCAN on nine mostly stiff crystals without moments, the gap's dE/d ln V was on average 1.0 eV from the measured one and its dE/dP 7 meV per GPa, though a soft crystal's error per GPa can be many times that, and those tests say nothing of a magnet's slopes."}, "notes": ["The remaining notes are on the crystal's structure and ground state.", "In our tests on oxides of divalent Mn or Ni, the gap in r²SCAN with a U was mostly too narrow, by up to 1.8 eV.", "r²SCAN+U can choose the wrong magnetic order, or give one to a crystal that really has none."], "caution": "The crystal's structure or ground state is in some doubt; see the notes after the results.", "structure": {"cell": {"a": 8.474, "c": 8.474}, "sites": [["Ca", "1a", 0, 0, 0], ["Mg", "1b", 0, 0, 0.5], ["Mg", "1d", 0.5, 0.5, 0.5], ["Mg", "2e", 0, 0.5, 0.5], ["Mg", "2f", 0, 0.5, 0], ["Mg", "4j", 0.2521, 0.2521, 0], ["Mg", "4k", 0.2503, 0.2503, 0.5], ["Mg", "8s", 0.253, 0, 0.2531], ["Mg", "8t", 0.2493, 0.5, 0.2514], ["Mn", "1c", 0.5, 0.5, 0], ["O", "2g", 0, 0, 0.2627], ["O", "2h", 0.5, 0.5, 0.2571], ["O", "4i", 0, 0.5, 0.2531], ["O", "4l", 0.262, 0, 0], ["O", "4m", 0.2519, 0, 0.5], ["O", "4n", 0.2454, 0.5, 0], ["O", "4o", 0.2497, 0.5, 0.5], ["O", "8r", 0.2501, 0.2501, 0.2498]], "relaxed_in": "r²SCAN+U (U = 1.7 eV on Mn)", "starting_structure": "a calculated one from the Materials Project"}, "values": {"gap_slope_with_pressure_meV_per_GPa": 31.7, "gap_slope_with_log_volume_eV": -5.2, "least_direct_gap_slope_with_log_volume_eV": null, "log_moment_slope_with_log_volume": 0.0, "hydrostatic_bulk_modulus_GPa": 164}, "ground_state": {"method": "r²SCAN+U", "program": "dft", "energy_above_hull_meV_per_atom": 20, "band_gap_eV": 3.55, "magnetic_order": "ferromagnetic", "kind_of_order_is_decided_in_this_method": false}, "notes_on_the_results": {"notes": ["With 2% less and more volume (steps of 0.02 in ln V), and the shape and atoms relaxed, in the same magnetic order, the pressure changes by +3.41 and −3.14 GPa, which is a bulk modulus of 164 GPa. Each 1% of volume changes a by 0.33% and c by 0.34%.", "The r²SCAN+U gap changes by +106 meV when squeezed and by −102 meV when stretched, so dE/d ln V is −5.20 eV and dE/dP is 31.7 meV per GPa.", "The least direct gap is given no slope, since the cell folds the bands of a smaller one.", "The integral of the spin density's size, which is 0.08 μB per atom, changes by −0.01% when squeezed and by +0.01% when stretched, so d ln m/d ln V is 0.00. The net moment doesn't change.", "The remaining notes are on the crystal's structure and ground state.", "The magnetic order is undecided, since the lowest states are too close to rank with confidence. The spins lie 8.5 Å or more apart and hardly couple, so they would be paramagnetic at all but the lowest temperatures.", "The gap depends on the order: in r²SCAN+U and on the same k-points, another state, with opposed spins and no net moment, has a gap that is 0.06 eV wider."]}, "run_times": {"this_property": ["r²SCAN+U relaxation in a fixed cell, 5 runs (64 atoms, 5×5×5 k-mesh, spin-polarised): from 33 s (2 steps) to 2.6 min (3 steps) on 16 vCPUs, summing to 7.9 min.", "r²SCAN+U single point with band energies, 3 runs (64 atoms, 5×5×5 k-mesh, bands at 26 k-points, spin-polarised): 84 s to 1.9 min each on 16 vCPUs (Intel Xeon), summing to 5.2 min.", "Together these used 3.5 vCPU-hours."]}}